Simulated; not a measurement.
{"formula": "NH4Ga(NH3)F4", "space_group": "C2/m", "property": "spin–orbit splittings at the band edges", "method": {"name": "r²SCAN with spin–orbit coupling", "program": "dft", "known_error": "In our tests on 11 semiconductors with no atom heavier than tellurium, r²SCAN's split-off energies were typically 5% under the measured ones (in Carrier and Wei, arXiv:cond-mat/0403409), while its gaps are usually too narrow, and its spin splittings have had only one test against measurement (Sakano et al., arXiv:1205.3005)."}, "notes": ["The bands, and so the gap, were made self-consistent with spin–orbit coupling, with no atom moved.", "The crystal has an inversion, which with time reversal keeps every level twofold, so no band's spins are split.", "Coordinates of k are in the reciprocal axes of the conventional cell.", "The remaining notes are on the crystal's structure and ground state.", "The gap in r²SCAN+rVV10 is typically 20 to 30% too narrow, by our tests."], "values": {"r²SCAN_gap_without_the_coupling_eV": 6.07, "r²SCAN_gap_with_the_coupling_eV": 6.07, "valence_top_at": "zone-boundary point k = (0.5, 0.5, 0)", "conduction_bottom_at": "Γ", "valence_spin_splitting_meV": 0, "valence_spin_splitting_coefficient_α_eV_Å": 0, "conduction_spin_splitting_meV": 0, "conduction_spin_splitting_coefficient_α_eV_Å": 0}, "structure": {"cell": {"a": 10.139, "b": 6.488, "c": 7.386, "beta": 115.85}, "sites": [["Ga", "2a", 0, 0, 0], ["Ga", "2c", 0, 0, 0.5], ["N", "4i", 0.2115, 0, 0.0472], ["N", "4i", 0.376, 0, 0.6507], ["H", "4i", 0.2214, 0, 0.916], ["H", "4i", 0.4045, 0, 0.5351], ["H", "4i", 0.4636, 0, 0.7898], ["H", "8j", 0.1868, 0.3731, 0.3589], ["H", "8j", 0.2353, 0.3741, 0.8701], ["F", "4g", 0, 0.2862, 0], ["F", "4i", 0.0777, 0, 0.3018], ["F", "8j", 0.1355, 0.2061, 0.6455]], "relaxed_in": "r²SCAN+rVV10", "starting_structure": "a calculated one from the Materials Project"}, "ground_state": {"method": "r²SCAN+rVV10", "program": "dft", "energy_above_hull_meV_per_atom": 4, "magnetic_order": "none"}, "notes_on_the_results": {"notes": ["Without the coupling, neither edge is a threefold level that lies clear of the other bands, so no split-off energy is given."]}, "run_times": {"this_property": ["r²SCAN single point (28 atoms, 45 k-points): 9 s on 4 vCPUs (AMD EPYC).", "r²SCAN single point (28 atoms, 180 k-points): 9 s on 16 vCPUs (AMD EPYC).", "r²SCAN single point with band energies, 2 runs (28 atoms, 45 k-points): 6 s (bands at 27 k-points) and 9 s (bands at 106 k-points) on 16 vCPUs (AMD EPYC).", "r²SCAN single point with band energies (28 atoms, 45 k-points, bands at 15 k-points): 12 s on 4 vCPUs (AMD EPYC).", "r²SCAN+SOC single point with band energies (28 atoms, 45 k-points, with a search for the band edges over many further k-points): 15 s on 16 vCPUs (AMD EPYC).", "Together these used 12 vCPU-minutes."]}}